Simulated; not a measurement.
{"material": "amorphous Hf₀.₉Be₀.₁O₁.₉ on 4H-SiC", "family": "amorphous insulators on GaN and silicon carbide", "design": {"channel": "4H-SiC", "host": "Hf", "guest": "Be", "share": 0.1, "nitrogen": 0}, "what": "one cell of amorphous Hf₀.₉Be₀.₁O₁.₉", "formula": "Be4Hf32O68", "method": "Quenched from the melt with the learned potential PET-MAD, which also gave the vibrations, and relaxed with its cell in r²SCAN (our DFT code). The gap with vibrations is from one snapshot, so its difference from the gap at rest is noisy. A gap is at Γ. It passes over one filled level for every 20 anions, and up to as many empty ones that are spread over fewer than ten atoms. The optical permittivity is from r²SCAN in VASP.", "check_against_measurements": {"summary": "Barriers for holes were compared with 18 photoemission values from three groups, mostly of simple oxides on GaN. A change of insulator within one group's values was 0.63 eV off, against 1.03 eV for predicting no change, but among the metal oxides alone it was hardly better than predicting no change. Barriers for electrons failed the same check (1.6 eV off, no better than no change), and oxynitrides, the interface's own dipole and the other properties are unchecked.", "properties": {"barrier for holes": {"bar": "missed, with an error in a change of 0.63 eV, where 0.5 was allowed and predicting no change gives 1.03", "least_change_taken_as_resolved": "0.65 eV"}}, "failed": {"barrier for electrons": "an error in a change of 1.63 eV, against a bar of 0.50 and 1.60 for predicting no change"}}, "known_limit": "Against 12 measured cases on GaN and SiC, ten of this method's conduction edges were within about 0.8 eV, as often high as low. MgO's was about 3 eV too low, and that of an oxide of Al and Ti 1.5 eV too high. So a change in the barrier for electrons between insulators was no better than predicting none.", "caveats": ["By our own rule, a cell is partly crystallised if its cations' strongest Bragg peak is over half a perfect crystal's. Glassy ones have 0.15 to 0.4 of it, and some lie between.", "The hybrid's gaps of these glasses can miss those of real films by about 2 eV either way. Silica's is 9.9 eV against a measured 8.9 (Afanas'ev and Stesmans, 2000), and MgO's barriers on GaN are 2.3 eV for holes and 0.1 for electrons, against a measured 1.2 and 2.8 (Supardan and colleagues, 2019)."], "quench_ps": 13.8, "partly_crystallised": false, "density_g_cm3": 8.951, "optical_permittivity_zz": 4.195, "gap_ev": {"r2scan": 4.524, "hse06": 5.609, "dielectric_dependent_pbe0": 6.255, "dielectric_dependent_pbe0_with_vibrations": 5.995}, "cations": {"Be": {"anions_around": 4.0, "median_bond_angstrom": 1.629}, "Hf": {"anions_around": 6.406, "median_bond_angstrom": 2.098}}, "largest_force_left_ev_angstrom": 0.049, "structure_from_learned_potential": {"lattice_angstrom": [[10.823, 0.0, 0.0], [0.0, 10.823, 0.0], [0.0, 0.0, 10.823]], "sites_fractional": [["O", 0.6466, 0.0579, 0.4499], ["Hf", 0.928, 0.6069, 0.6731], ["Hf", 0.7154, 0.4731, 0.9017], ["Hf", 0.3068, 0.9209, 0.8308], ["O", 0.7919, 0.745, 0.6779], ["O", 0.7932, 0.1003, 0.0257], ["O", 0.393, 0.5481, 0.3666], ["Hf", 0.7327, 0.4644, 0.2396], ["Hf", 0.8342, 0.7149, 0.0657], ["Hf", 0.9874, 0.1207, 0.6798], ["O", 0.1603, 0.8456, 0.9339], ["O", 0.884, 0.625, 0.4882], ["Hf", 0.9982, 0.8535, 0.8322], ["Hf", 0.2239, 0.5457, 0.4767], ["O", 0.3195, 0.5916, 0.133], ["O", 0.1211, 0.4317, 0.0895], ["O", 0.829, 0.6401, 0.2436], ["O", 0.3362, 0.081, 0.3009], ["Hf", 0.0934, 0.282, 0.9753], ["O", 0.4606, 0.7937, 0.867], ["Hf", 0.5622, 0.9019, 0.0154], ["Be", 0.3214, 0.9425, 0.3486], ["O", 0.0442, 0.198, 0.3658], ["O", 0.0758, 0.4326, 0.8541], ["O", 0.2123, 0.9786, 0.4498], ["Hf", 0.8422, 0.2056, 0.4017], ["O", 0.5503, 0.4759, 0.1824], ["Hf", 0.4398, 0.2504, 0.8932], ["O", 0.6004, 0.8267, 0.596], ["Hf", 0.1342, 0.8453, 0.1257], ["O", 0.8094, 0.5026, 0.0588], ["O", 0.2531, 0.3013, 0.2605], ["Hf", 0.3799, 0.4135, 0.1635], ["O", 0.1313, 0.0327, 0.1221], ["O", 0.257, 0.6302, 0.8853], ["O", 0.262, 0.2176, 0.9892], ["O", 0.0752, 0.2044, 0.8176], ["Hf", 0.9312, 0.0391, 0.1407], ["O", 0.1191, 0.9677, 0.7339], ["O", 0.7796, 0.8473, 0.4288], ["O", 0.5423, 0.5487, 0.8399], ["O", 0.6907, 0.2779, 0.2653], ["Hf", 0.2318, 0.1761, 0.43], ["O", 0.0917, 0.5299, 0.3266], ["O", 0.9638, 0.6669, 0.8778], ["O", 0.9879, 0.2261, 0.1173], ["Be", 0.8295, 0.3213, 0.664], ["O", 0.4554, 0.2361, 0.1107], ["O", 0.4928, 0.7428, 0.0946], ["Be", 0.5184, 0.4777, 0.4163], ["O", 0.595, 0.5934, 0.6239], ["O", 0.9344, 0.8855, 0.0146], ["Hf", 0.7253, 0.0865, 0.846], ["O", 0.3184, 0.3229, 0.7421], ["O", 0.7141, 0.8442, 0.1309], ["O", 0.6568, 0.5127, 0.401], ["O", 0.3689, 0.959, 0.0178], ["O", 0.21, 0.3625, 0.4944], ["O", 0.9968, 0.8638, 0.2536], ["Hf", 0.696, 0.6789, 0.486], ["O", 0.6446, 0.3172, 0.973], ["O", 0.8879, 0.3776, 0.3186], ["O", 0.4986, 0.3751, 0.512], ["O", 0.6395, 0.0662, 0.6818], ["O", 0.3882, 0.1591, 0.547], ["Hf", 0.1715, 0.8563, 0.5771], ["Hf", 0.5713, 0.1963, 0.5644], ["Hf", 0.1078, 0.5764, 0.9678], ["Hf", 0.6389, 0.9182, 0.3148], ["O", 0.7161, 0.6676, 0.923], ["O", 0.1689, 0.1682, 0.6138], ["Hf", 0.1354, 0.3554, 0.6787], ["Hf", 0.4671, 0.4588, 0.6737], ["O", 0.9678, 0.2998, 0.6081], ["Hf", 0.6432, 0.1848, 0.1154], ["O", 0.5502, 0.2931, 0.7417], ["Hf", 0.4254, 0.713, 0.2645], ["O", 0.8918, 0.0637, 0.527], ["O", 0.8149, 0.4623, 0.7423], ["O", 0.5596, 0.0985, 0.9402], ["Hf", 0.9858, 0.6861, 0.3352], ["O", 0.395, 0.4248, 0.9766], ["O", 0.5645, 0.0221, 0.17], ["Hf", 0.3175, 0.0991, 0.1243], ["O", 0.4533, 0.8814, 0.3563], ["O", 0.037, 0.6774, 0.1161], ["O", 0.0295, 0.7662, 0.6684], ["O", 0.3292, 0.5614, 0.6236], ["O", 0.319, 0.8357, 0.6705], ["O", 0.8313, 0.2139, 0.7675], ["Hf", 0.7515, 0.9426, 0.5886], ["O", 0.8102, 0.0666, 0.2716], ["O", 0.1451, 0.7202, 0.4508], ["O", 0.2707, 0.8278, 0.243], ["Hf", 0.0634, 0.3551, 0.2593], ["Hf", 0.6157, 0.7344, 0.7611], ["Be", 0.3116, 0.1719, 0.674], ["O", 0.0847, 0.5264, 0.6165], ["O", 0.8732, 0.9788, 0.7571], ["O", 0.6026, 0.7269, 0.3296], ["O", 0.3574, 0.0942, 0.7912], ["O", 0.6752, 0.8983, 0.8664], ["O", 0.7419, 0.2815, 0.5424], ["Hf", 0.4141, 0.6198, 0.967]]}, "structure_after_r2scan": {"lattice_angstrom": [[10.78, -0.073, -0.032], [-0.073, 10.871, -0.067], [-0.032, -0.067, 10.822]], "sites_fractional": [["O", 0.6572, 0.0679, 0.4465], ["Hf", 0.9245, 0.615, 0.67], ["Hf", 0.7069, 0.4754, 0.8944], ["Hf", 0.3092, 0.9244, 0.8265], ["O", 0.7831, 0.7426, 0.6721], ["O", 0.7898, 0.0999, 0.0296], ["O", 0.3939, 0.5741, 0.3876], ["Hf", 0.7424, 0.4584, 0.2471], ["Hf", 0.8321, 0.7137, 0.0622], ["Hf", 0.9923, 0.1319, 0.6941], ["O", 0.165, 0.8547, 0.9295], ["O", 0.882, 0.6346, 0.4837], ["Hf", 0.0027, 0.8662, 0.8317], ["Hf", 0.2221, 0.5562, 0.467], ["O", 0.3335, 0.5838, 0.1423], ["O", 0.1105, 0.4216, 0.0902], ["O", 0.8299, 0.6378, 0.2383], ["O", 0.3388, 0.0838, 0.3009], ["Hf", 0.0856, 0.2588, 0.9757], ["O", 0.453, 0.7917, 0.8665], ["Hf", 0.5614, 0.9016, 0.0142], ["Be", 0.3268, 0.947, 0.3478], ["O", 0.0436, 0.1944, 0.3724], ["O", 0.0816, 0.3993, 0.8497], ["O", 0.2164, 0.984, 0.4515], ["Hf", 0.8471, 0.1974, 0.4028], ["O", 0.5362, 0.4447, 0.236], ["Hf", 0.4454, 0.252, 0.8903], ["O", 0.5966, 0.8376, 0.5986], ["Hf", 0.1345, 0.8398, 0.1201], ["O", 0.8018, 0.501, 0.0552], ["O", 0.2517, 0.2895, 0.2517], ["Hf", 0.3744, 0.4026, 0.1599], ["O", 0.1322, 0.0278, 0.1243], ["O", 0.2399, 0.6226, 0.9026], ["O", 0.2603, 0.2155, 0.9845], ["O", 0.0224, 0.1156, 0.8843], ["Hf", 0.9323, 0.0358, 0.1368], ["O", 0.1265, 0.9742, 0.7265], ["O", 0.7801, 0.8524, 0.4314], ["O", 0.5348, 0.5525, 0.8334], ["O", 0.7059, 0.2696, 0.2605], ["Hf", 0.2344, 0.1759, 0.4309], ["O", 0.0934, 0.5356, 0.3206], ["O", 0.9627, 0.6665, 0.8686], ["O", 0.9885, 0.2221, 0.1313], ["Be", 0.8363, 0.328, 0.6682], ["O", 0.4534, 0.2319, 0.1045], ["O", 0.4924, 0.7422, 0.0918], ["Be", 0.5271, 0.472, 0.3887], ["O", 0.5777, 0.6051, 0.6156], ["O", 0.9348, 0.8789, 0.0126], ["Hf", 0.7334, 0.0857, 0.8464], ["O", 0.3276, 0.3214, 0.7462], ["O", 0.7152, 0.8447, 0.1282], ["O", 0.6699, 0.5169, 0.4041], ["O", 0.3729, 0.964, 0.014], ["O", 0.1968, 0.368, 0.4701], ["O", 0.9978, 0.8572, 0.2485], ["Hf", 0.693, 0.6849, 0.4852], ["O", 0.6357, 0.3245, 0.9752], ["O", 0.8925, 0.3802, 0.3273], ["O", 0.5049, 0.3768, 0.4981], ["O", 0.643, 0.076, 0.6814], ["O", 0.3893, 0.1685, 0.548], ["Hf", 0.1691, 0.8621, 0.5759], ["Hf", 0.579, 0.2021, 0.5608], ["Hf", 0.0872, 0.5567, 0.9631], ["Hf", 0.6478, 0.9221, 0.3097], ["O", 0.712, 0.6677, 0.9207], ["O", 0.1725, 0.1848, 0.6302], ["Hf", 0.157, 0.3786, 0.6664], ["Hf", 0.4709, 0.4576, 0.6609], ["O", 0.9804, 0.309, 0.6308], ["Hf", 0.6406, 0.1872, 0.1102], ["O", 0.5585, 0.3059, 0.7368], ["Hf", 0.4267, 0.7186, 0.2667], ["O", 0.8995, 0.0711, 0.5396], ["O", 0.8122, 0.4682, 0.7398], ["O", 0.5653, 0.1021, 0.9343], ["Hf", 0.9843, 0.6875, 0.3339], ["O", 0.4028, 0.426, 0.9787], ["O", 0.5687, 0.0239, 0.167], ["Hf", 0.3137, 0.0979, 0.1236], ["O", 0.4594, 0.8895, 0.3541], ["O", 0.0377, 0.6722, 0.106], ["O", 0.0237, 0.7767, 0.6675], ["O", 0.3034, 0.5233, 0.633], ["O", 0.315, 0.8286, 0.668], ["O", 0.8311, 0.2229, 0.773], ["Hf", 0.7513, 0.9481, 0.5903], ["O", 0.8199, 0.0527, 0.2758], ["O", 0.1449, 0.7257, 0.4482], ["O", 0.2725, 0.8316, 0.2391], ["Hf", 0.0668, 0.3531, 0.2665], ["Hf", 0.6085, 0.7389, 0.758], ["Be", 0.3164, 0.1785, 0.6777], ["O", 0.0773, 0.5374, 0.6084], ["O", 0.868, 0.9769, 0.7521], ["O", 0.6056, 0.7307, 0.3247], ["O", 0.3641, 0.0954, 0.7875], ["O", 0.6702, 0.8983, 0.8634], ["O", 0.7527, 0.2843, 0.5431], ["Hf", 0.4073, 0.6185, 0.9669]]}, "run_times": ["r²SCAN and HSE06 on the channel's crystal in our DFT code (8 atoms): 8 s on 16 vCPUs (Intel Xeon).", "melt, quench and vibrations of the glass with PET-MAD, 6 runs (104 atoms): 2,281 to 2,843 s each on 4 vCPUs (AMD EPYC).", "r²SCAN relaxation of the glass in our DFT code, 6 runs (104 atoms): 133 to 531 s each on 16 vCPUs (AMD EPYC).", "levels of the glass in our DFT code, once with HSE06 and twice with dielectric-dependent PBE0, 6 runs (104 atoms): 481 to 760 s each on 16 vCPUs (AMD EPYC).", "melt and quench of the insulator on the channel with PET-MAD, 10 runs (273 atoms): 1,075 to 2,692 s each on 16 vCPUs (AMD EPYC).", "r²SCAN relaxation of the stack in our DFT code, 10 runs (369 atoms): 225 to 650 s each on 16 vCPUs (AMD EPYC, Intel Xeon)."]}